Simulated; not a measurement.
{"subject": "Diffusion of one Pb adatom on Ir(110)", "series": ["Adatoms on Ir(110), in which the adatom changes", "Pb adatoms on metals' fcc (110) faces, in which the substrate's metal changes"], "substrate": "The cell has Ir₈₄ and one adatom, in 10.83 × 11.49 Å at 90°, and is 23.6 Å high. It was cut from the fcc crystal (a = 3.830 Å in PBEsol), with close-packed rows along x, and its lowest 36 atoms are held. The clean slab was relaxed in each semilocal method, also from one random shake, which found nothing lower by over 0.02 eV. No other reconstruction was tried, whatever the real face does.", "method": {"PBEsol": "Plane-wave PAW in the DFT code, with a cutoff of 420 eV (the middle of a smooth one), 3 × 3 k-points centred on Γ, Gaussian smearing of 0.15 eV extrapolated to zero, and a dipole correction. Sites and saddles were run without spin, unless a test of each found a lower magnetic state. Each site and saddle is converged to 0.03 eV/Å on DFT's own forces, and each saddle's DFT curvature along its path is negative or nearly zero, unless a doubt says otherwise. Forces had an SCF tolerance of 1e-6 eV an atom, which is looser than the default. Each energy had the default, and the program's search for lower electronic states. In a magnetic slab that search keeps the order of the slab's moments.", "r²SCAN+rVV10": "Converged in the same way at its own lattice constant (+0.1%), with a cutoff of 570 eV. Its points began at PBEsol's, and it had no search of its own for other sites or paths.", "RPBE": "Converged in the same way at its own lattice constant (+1.5%), with a cutoff of 420 eV. Its points began at PBEsol's, and it had no search of its own for other sites or paths.", "search": "The learned potential PET-MAD-S v1.6.0, corrected to this case's 25 PBEsol points, proposed the structures. From 9 unlike places it found 1 site and traced 2 paths between sites, and 2 exchanges with one surface atom, of which DFT followed the lowest if it came within about 0.6 eV of the hops. Every energy here is DFT's, but which sites a saddle joins, and the stability of each point in other directions, rest on that corrected potential.", "left_out": "The energies have no zero-point or thermal part, and no spin–orbit coupling. The cell is neutral, and the surface has no defects but those named."}, "known_errors": ["Against 87 measured barriers on flat faces, mostly of metals, r²SCAN+rVV10's median error is 26% (0.08 eV), more often too high than too low, which misses our mark of 20%. Between cases that share an adatom or a substrate and differ by over 0.1 eV, it has the right order in 169 of 186 pairs, with a mean error of 47% of the mean difference. The measurements have errors too, and those of different laboratories sometimes differ severalfold. On the 67 that all three have, the median errors are 25% in r²SCAN+rVV10, 26% in PBEsol and 19% in RPBE.", "Against 26 measured adsorption energies of metal atoms, nearly all on metals, r²SCAN+rVV10's median error is 26% (0.53 eV; always guessing the measured median gives 15%), and it binds too strongly in 21. That misses our mark of 10%.", "A harder search from other starts, begun on another potential, was made for 24 random cases of this sort. It changed none of 31 barriers by over 0.03 eV, and 2 more had a value in only one of the searches. Rearranged structures are only met by chance, and it met one over 0.1 eV below the usual search's lowest in 1 of those cases. In one its lowest site was 1.6 eV (20%) higher.", "In 15 random cases on flat metals, two more layers with a finer k-mesh and more vacuum changed barriers by a mean of 0.01 eV (2% of their mean size) and at most 0.03 eV, and adsorption energies by a mean of 0.04 eV (1% or less of their mean size) and at most 0.14 eV. In 1 case the larger cell gave no barrier. In one more the two cells' lowest sites were unlike structures, 2.8 eV apart.", "In 11 random cases on flat metals, a wider cell changed barriers by a mean of 0.01 eV (3% of their mean size) and at most 0.07 eV, and adsorption energies by a mean of 0.04 eV (1% of their mean size) and at most 0.11 eV. In one more the two cells' lowest sites were unlike structures, 1.1 eV apart."], "meanings": "An adsorption energy is from the clean slab and the free atom, and is negative where the atom binds. A barrier for hopping is the highest saddle on the lowest route that was found from the adatom's lowest site to a copy of it, less that site's energy. A structure counts as rearranged, and not as a site, if an atom of the slab has left its place, or if the adatom lies over 2 Å below where it would touch the slab from above (by covalent radii). In an exchange the adatom takes a surface atom's place, and that atom becomes the adatom. Its barrier also counts from the lowest site.", "doubts": ["Some of these results are doubtful; see the notes after them."], "energies_eV": {"barrier for hopping, in the easiest direction": {"PBEsol": 0.375, "r²SCAN+rVV10": 0.352, "RPBE": 0.288}, "barrier for hopping, in any other direction": {"PBEsol": 1.145, "r²SCAN+rVV10": 1.075, "RPBE": 0.884}, "barrier for exchange with a surface atom": {"PBEsol": 1.494, "r²SCAN+rVV10": 1.389, "RPBE": 1.317}, "adsorption energy": {"PBEsol": -5.489, "r²SCAN+rVV10": -5.345, "RPBE": -4.409}, "energy after an exchange, from the adatom's lowest site": {"PBEsol": 1.137}}, "agreement_between_methods": ["The barrier for hopping spans 0.087 eV among these 3 methods, or 26% of their mean size.", "The adsorption energy spans 1.080 eV among these 3 methods, or 21% of their mean size.", "Of the easiest hop and exchange, the easiest hop is lower in PBEsol, r²SCAN+rVV10 and RPBE.", "They agree on the sign of each energy that more than one of them gives."], "rates_per_second": {"about": "At 25, 100, 250 and 400 °C, for crossing one copy of that saddle from the site that its barrier counts from, by transition-state theory with no tunnelling or recrossing. Every method takes PBEsol's prefactors, which treat the adatom alone, on a held slab, as a quantum harmonic oscillator. The prefactors haven't been checked against measurements, and an error of 0.1 eV in a barrier changes a rate 49-fold at 25 °C and 5.6-fold at 400 °C.", "hopping, in the easiest direction": {"prefactor": "1.0e12, 1.0e12, 1.0e12, 1.0e12 (from vibrations of 1.4, 2.2 and 3.0 THz at the site, and 2.9 and 3.1 THz across the saddle)", "PBEsol": "4.7e5, 8.8e6, 2.5e8, 1.6e9", "r²SCAN+rVV10": "1.1e6, 1.8e7, 4.2e8, 2.4e9", "RPBE": "1.4e7, 1.3e8, 1.7e9, 7.2e9", "fastest_over_slowest": "30, 15, 6.9, 4.5"}, "hopping, in any other direction": {"prefactor": "1.3e12, 1.3e12, 1.3e12, 1.3e12 (from vibrations of 1.4, 2.2 and 3.0 THz at the site, and 1.9 and 3.7 THz across the saddle)", "PBEsol": "5.7e-8, 4.4e-4, 1.2e1, 3.4e3", "r²SCAN+rVV10": "8.7e-7, 3.9e-3, 5.7e1, 1.2e4", "RPBE": "1.5e-3, 1.5e0, 3.9e3, 3.1e5", "fastest_over_slowest": "2.6e4, 3.4e3, 3.3e2, 90"}, "exchange with a surface atom": {"prefactor": "1.0e12, 1.0e12, 1.0e12, 1.0e12 (assumed to be that for hopping in the easiest direction, so these rates may be tenfold off or more)", "PBEsol": "5.7e-14, 6.8e-9, 4.2e-3, 6.7e0", "r²SCAN+rVV10": "3.4e-12, 1.8e-7, 4.3e-2, 4.1e1", "RPBE": "5.6e-11, 1.7e-6, 2.1e-1, 1.4e2", "fastest_over_slowest": "9.8e2, 2.5e2, 51, 21"}}, "routes_in_PBEsol": {"barrier for hopping, in the easiest direction": "The route runs along the close-packed rows. On the corrected potential the route has 1 move, of 2.7 Å, and advances by (2.7, 0.0) Å.", "barrier for hopping, in any other direction": "The route runs across the close-packed rows. On the corrected potential the route has 1 move, of 3.8 Å, and advances by (0.0, 3.8) Å.", "barrier for exchange with a surface atom": "On the corrected potential the Ir atom that is pushed out ends 4.9 Å from where the adatom was, across the close-packed rows."}, "sites_and_saddles_in_PBEsol": {"lowest site": {"place": "a hollow of the trough", "nearest_neighbours_A": "2 Ir at 2.89, 2 Ir at 2.90, 1 Ir at 2.92", "height_over_the_clean_slab's_outermost_atom_A": 1.69, "most_displaced_atom_of_the_slab": "Ir, by 0.06 Å", "adatom's_Bader_charge_e": 0.49, "adatom's_Hirshfeld_moment_muB": 0.0, "change_in_the_work_function_eV": -0.21, "atoms_around_the_adatom_A": "Pb 0.00 0.00 0.00; Ir 1.36 -1.94 -1.66; Ir 1.36 1.94 -1.66; Ir -1.37 -1.94 -1.66; Ir -1.37 1.94 -1.66; Ir 0.00 0.00 -2.92; Ir 2.72 0.00 -2.85; Ir -2.72 0.00 -2.85"}, "saddle of the hop in the easiest direction": {"energy_over_the_lowest_site_eV": 0.375, "place": "a long bridge, in the trough", "nearest_neighbours_A": "2 Ir at 2.69", "height_over_the_clean_slab's_outermost_atom_A": 1.81, "most_displaced_atom_of_the_slab": "Ir, by 0.08 Å", "adatom's_Bader_charge_e": 0.57, "adatom's_Hirshfeld_moment_muB": 0.0, "change_in_the_work_function_eV": -0.3, "adatom's_rough_share_of_the_motion_along_the_path": 0.98, "atoms_around_the_adatom_A": "Pb 0.00 0.00 0.00; Ir 0.00 -1.99 -1.80; Ir 0.00 1.99 -1.80; Ir -1.35 0.00 -2.98; Ir 1.35 0.00 -2.98; Ir -2.72 -1.93 -1.80; Ir -2.72 1.93 -1.80; Ir 2.72 -1.93 -1.80; Ir 2.72 1.93 -1.80"}, "saddle of the hop in another direction": {"energy_over_the_lowest_site_eV": 1.145, "place": "a short bridge, on a row", "nearest_neighbours_A": "2 Ir at 2.66", "height_over_the_clean_slab's_outermost_atom_A": 2.29, "most_displaced_atom_of_the_slab": "Ir, by 0.10 Å", "adatom's_Bader_charge_e": 0.54, "adatom's_Hirshfeld_moment_muB": 0.0, "change_in_the_work_function_eV": -0.43, "adatom's_rough_share_of_the_motion_along_the_path": 0.99, "atoms_around_the_adatom_A": "Pb 0.00 0.00 0.00; Ir -1.44 0.00 -2.24; Ir 1.44 0.00 -2.24; Ir 0.00 1.90 -3.47; Ir 0.00 -1.90 -3.47; Ir -1.35 3.82 -2.28; Ir 1.35 3.82 -2.28; Ir -1.35 -3.83 -2.28; Ir 1.35 -3.83 -2.28; Ir -4.07 0.00 -2.29; Ir 4.07 0.00 -2.29"}, "saddle of the exchange": {"energy_over_the_lowest_site_eV": 1.494, "nearest_neighbours_A": "1 Ir at 2.73, 1 Ir at 2.85, 1 Ir at 2.86, 1 Ir at 2.97, 1 Ir at 3.11", "height_over_the_clean_slab's_outermost_atom_A": 1.23, "most_displaced_atom_of_the_slab": "Ir, by 1.76 Å, with its neighbours 1 Ir at 2.45, 2 Ir at 2.62, 1 Pb at 2.73, 1 Ir at 2.81 Å", "adatom's_Bader_charge_e": 0.53, "adatom's_Hirshfeld_moment_muB": 0.0, "change_in_the_work_function_eV": -0.16, "adatom's_rough_share_of_the_motion_along_the_path": 0.23, "atoms_around_the_adatom_A": "Pb 0.00 0.00 0.00; Ir -0.74 -2.61 -0.32; Ir 1.22 0.69 -2.48; Ir -0.17 2.59 -1.20; Ir -1.54 0.67 -2.45; Ir 2.61 -1.20 -1.21; Ir -2.84 -1.30 -1.20; Ir 2.55 2.61 -1.22; Ir -0.17 -1.21 -3.83; Ir 1.14 -3.07 -2.36; Ir -2.88 2.61 -1.23"}, "end of the exchange": {"energy_over_the_lowest_site_eV": 1.137, "nearest_neighbours_A": "1 Ir at 2.77, 1 Ir at 2.78, 1 Ir at 2.96, 1 Ir at 3.08, 1 Ir at 3.09, 1 Ir at 3.14, 1 Ir at 3.32", "height_over_the_clean_slab's_outermost_atom_A": 0.85, "most_displaced_atom_of_the_slab": "Ir, by 2.82 Å, with its neighbours 1 Ir at 2.49, 1 Ir at 2.50, 1 Ir at 2.54, 1 Ir at 2.76, 1 Pb at 2.78 Å", "place": "in the place of the atom that it pushed out", "adatom's_Bader_charge_e": 0.63, "adatom's_Hirshfeld_moment_muB": 0.0, "change_in_the_work_function_eV": -0.2, "atoms_around_the_adatom_A": "Pb 0.00 0.00 0.00; Ir 2.64 -0.14 -0.84; Ir -1.83 -2.06 0.41; Ir 1.17 1.77 -2.06; Ir -2.97 -0.20 -0.80; Ir -1.55 1.74 -2.02; Ir 1.18 -2.04 -2.07; Ir -1.54 -2.05 -2.11; Ir -0.20 -0.15 -3.43; Ir -0.20 3.68 -0.86; Ir -0.19 -3.91 -0.81"}}, "clean_surface": {"work_function_eV": {"PBEsol": 5.07, "r²SCAN+rVV10": 5.05, "RPBE": 4.83}, "top_layer's_d_band_centre_from_the_Fermi_level_eV": {"PBEsol": {"Ir": -2.09}}, "largest_Hirshfeld_moment_of_an_atom_muB": {"PBEsol": 0.0, "r²SCAN+rVV10": 0.41, "RPBE": 0.0}}, "free_atom": {"moment_muB": {"PBEsol": 2.0, "r²SCAN+rVV10": 2.0, "RPBE": 2.0}, "has_fractional_occupations_in": ["PBEsol"]}, "notes_on_the_results": {"doubts": ["For the lowest site, saddle of the hop in the easiest direction, saddle of the hop in another direction, saddle of the exchange and clean slab, the program warned in r²SCAN+rVV10 that it couldn't confirm the electronic state as the lowest.", "The clean slab is magnetic in r²SCAN+rVV10 (up to 0.41 μB on an atom), but not in PBEsol and RPBE. That magnetism may be an error of the functional, which its values then carry."]}, "run_times": ["r²SCAN+rVV10 relaxation of a bulk metal in the DFT code (1 atoms): 12 s on 8 vCPUs (AMD EPYC).", "r²SCAN+rVV10 relaxation of a clean slab (84 atoms): 2,723 s on 16 vCPUs (AMD EPYC).", "PBEsol relaxation of a bulk metal in the DFT code (1 atoms): 8 s on 8 vCPUs (AMD EPYC).", "PBEsol relaxation of a clean slab, 2 runs (84 atoms): 101 to 340 s each on 16 vCPUs (AMD EPYC).", "search for sites and paths on the learned potential PET-MAD-S v1.6.0 (85 atoms): 92 s on 8 vCPUs (Intel Xeon).", "PBEsol single points that steer the search in the DFT code, 4 runs (85 atoms): 12 to 28 s each on one H100.", "search for sites and paths on the learned potential PET-MAD-S v1.6.0, corrected to the DFT points so far, 3 runs (85 atoms): 126 to 330 s each on 8 vCPUs (Intel Xeon).", "PBEsol points that settle a minimum, and its search for lower states, in the DFT code, 2 runs (85 atoms): 35 to 54 s each on one H100.", "PBEsol points that settle a saddle, and its search for lower states, in the DFT code, 3 runs (85 atoms): 43 to 52 s each on one H100.", "PBEsol single point of a clean slab, with the search for lower states, in the DFT code (84 atoms): 331 s on 16 vCPUs (AMD EPYC).", "PBEsol states of a free atom in the DFT code (1 atoms): 67 s on 8 vCPUs (AMD EPYC).", "PBEsol single points for the adatom's vibrations in the DFT code, 3 runs (85 atoms): 20 to 24 s each on one H100.", "r²SCAN+rVV10 single point of a clean slab, with the search for lower states, in the DFT code (84 atoms): 2,561 s on 16 vCPUs (AMD EPYC).", "r²SCAN+rVV10 states of a free atom in the DFT code (1 atoms): 298 s on 8 vCPUs (AMD EPYC).", "r²SCAN+rVV10 points that settle a minimum, and its search for lower states, in the DFT code (85 atoms): 102 s on one H100.", "r²SCAN+rVV10 points that settle a saddle, and its search for lower states, in the DFT code, 3 runs (85 atoms): 111 to 139 s each on one H100.", "RPBE relaxation of a bulk metal in the DFT code (1 atoms): 9 s on 8 vCPUs (AMD EPYC).", "RPBE relaxation of a clean slab, 2 runs (84 atoms): 121 to 388 s each on 16 vCPUs (AMD EPYC).", "RPBE single point of a clean slab, with the search for lower states, in the DFT code (84 atoms): 353 s on 16 vCPUs (AMD EPYC).", "RPBE states of a free atom in the DFT code (1 atoms): 34 s on 8 vCPUs (AMD EPYC).", "RPBE points that settle a minimum, and its search for lower states, in the DFT code (85 atoms): 34 s on one H100.", "RPBE points that settle a saddle, and its search for lower states, in the DFT code, 3 runs (85 atoms): 42 to 68 s each on one H100."]}